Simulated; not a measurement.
{"formula": "KNbS2", "space_group": "P6_3/mmc", "property": "point defect", "of": {"defect": "K vacancy"}, "method": {"name": "r²SCAN supercell at one k-point, searched from several starting structures in PBEsol, corrected for its size, and set against HSE06's band edges", "program": "VASP 6.6.1, with our DFT code for the band edges and the permittivity, and pydefect 0.10.1 for the correction"}, "notes": ["Charges from +3 to −1 were calculated, in a supercell of 72 atoms whose images lie 10.4 Å apart. There, at one mean-value k-point, away from Γ, VASP relaxed eight defect structures with PBEsol, and then, with r²SCAN, the best at each charge that the defect held. A relaxation stops, often at its first step in the second functional, once it is predicted to gain under 4 meV more in the first or 8 meV in the second, and that gain is counted. One that runs out of steps may have up to 50 meV left. The size correction (after Kumagai and Oba) uses a static permittivity of 7.4 to 13.8 by axis."], "caution": "Some of these results are doubtful; see the notes after them.", "structure": {"cell": {"a": 3.463, "c": 15.542}, "sites": [["K", "2a", 0, 0, 0], ["Nb", "2b", 0, 0, 0.25], ["S", "4f", "1/3", "2/3", 0.1512]], "relaxed_in": "r²SCAN", "starting_structure": "a calculated one from the Materials Project"}, "values": {"host_band_gap_eV": 1.29, "stable_charges": [0, -1], "transition_levels": [{"charges": "0/-1", "above_valence_band_eV": 0.06, "below_conduction_band_eV": 1.23, "kind": "shallow acceptor"}], "formation_energy_with_fermi_level_at_valence_band_top_eV": {"0": -0.4, "-1": -0.34}, "formation_energy_with_fermi_level_in_mid_gap_eV": -0.99, "growth_for_these_energies": {"favours_the_defect": "most", "chemical_potentials_from_elements_at_0_K_eV": {"K": -0.8}, "in_equilibrium_with": ["solid K₂Nb₃S₆ from the Materials Project"]}, "opposite_growth": {"chemical_potentials_from_elements_at_0_K_eV": {"K": -0.69}, "in_equilibrium_with": ["solid K₂S from the Materials Project", "solid KNb₆S₈ from the Materials Project"], "adds_to_formation_energy_eV": 0.12}}, "ground_state": {"method": "r²SCAN", "program": "our DFT code", "energy_above_hull_meV_per_atom": 0, "magnetic_order": "none"}, "notes_on_the_results": {"notes": ["Its formation energy is below zero at every Fermi level, so either the crystal takes up this defect in bulk, or a competing phase that would limit it isn't listed.", "Aligned by the mean electrostatic potential, HSE06's valence-band top lies 0.22 eV below r²SCAN's, and its conduction-band bottom 0.08 eV above r²SCAN's, whose gap is 0.99 eV with the supercell's settings. Unless it is said below, a deep level stays put while those edges move, so its depth changes by that edge's shift.", "The level (0/−1) is shallow: no deeper state of its hole was found by a search that began in PBEsol, and a hydrogen-like model with a calculated band mass of 0.53 free-electron masses binds it by roughly 0.058 eV.", "At a charge of −1, its 6 nearest S (at first 3.09 Å away) move by under 0.05 Å on average, and its 6 nearest K (at first 3.46 Å away) move about 0.15 Å inwards.", "Another form of this crystal is 5 meV per atom lower, so this one may be unstable to a distortion that this supercell can't hold.", "The remaining notes are on the crystal's structure and ground state.", "At its size, the gap in r²SCAN is typically 20 to 40% too narrow, by our tests, and can be under half the real one."], "on_the_method": {"known_error": "This sort of defect wasn't checked systematically, but donors' levels deeper than 0.1 eV were 0.4 eV from measured ones on average, and anion vacancies' 0.6 eV; formation energies were 0.5 eV off for Schottky and Frenkel pairs, nearly all in halides, and a like calculation of neutral oxygen vacancies was 0.8 eV off."}}, "run_times": {"this_property": ["Our DFT code, r²SCAN single point (8 atoms, 98 k-points): 5 s on 4 vCPUs (Intel Xeon).", "Our DFT code, HSE06 single point with band energies (8 atoms, 128 k-points, bands at 5 k-points): 59 s on 16 vCPUs (Intel Xeon).", "Our DFT code, r²SCAN single point with band energies (8 atoms, 162 k-points, bands at 4 k-points): 7 s on 4 vCPUs (Intel Xeon).", "Our DFT code, r²SCAN DFPT Γ-point phonons, permittivity and Born charges with their ground state (8 atoms, 162 k-points, further k-points of its own for the field's response): 16 s on 16 vCPUs (AMD EPYC).", "pydefect, finite-size charge corrections, 7 runs: 2 s each on 4 vCPUs (AMD EPYC), summing to 14 s.", "Its runs, timed or not, include those on the perfect crystal, and any on an element, but not those behind its hull of competing phases."]}}